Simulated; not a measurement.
{"formula": "Gd(TeO3)F", "space_group": "P2_1/m", "property": "orbital make-up of the electronic states", "method": {"name": "r²SCAN, with Löwdin's projections of the states", "program": "our DFT code", "known_error": "In our tests on 61 crystals, our DFT code and VASP agreed within 0.05 eV on a centre and 1 point on a share nine times in ten, but another choice of orbitals often changes a share by 10 to 60% of itself, and typically moves a centre by 0.1 eV, or by 0.3 for an early metal's d and 0.7 for a metal's p."}, "notes": ["Our DFT code projects the states on free atoms' orbitals, made orthogonal by Löwdin's method, and our own script averages over energy, so counts and shares are approximate.", "A shell's centre is the mean energy of the middle 80% of its filled states, over all its element's atoms, and its marks are the means around their 10% and 90% points. Its count includes its share of the bonds, so a formally empty shell has one too.", "What a shell has below the lowest energy that is counted, as in the 2s bands of N, O and F, is left out, so its count can be short.", "r²SCAN puts Gd's filled 4f states about 3 eV too high, and its empty ones too low.", "Energies are from the valence-band top, and states are counted down to −12 eV, or −17 for Te 5s. A shell may have gaps between its marks, so its centre is a mean and needn't be a level. Weight in a distant band can pull a mark far out, and the centre too.", "The shares of the highest filled and the lowest empty state are means over any states that are degenerate with them. Those within 0.3 eV can differ, since a flatter band nearby can outweigh that state.", "The rest of the states lies in shells that aren't named, such as most elements' outer s, or in no orbital, as between the atoms. Most metals' empty p shells aren't projected on, so their neighbours' counts and shares take in part of that weight.", "The d shell of Gd is wide enough to take in part of the neighbours' states, so its weight in the filled states can be too high.", "These states are calculated without spin–orbit coupling, which would split Gd 4f and Te 5p.", "The remaining notes are on the crystal's structure and ground state.", "The gap in r²SCAN is typically 20 to 30% too narrow, by our tests.", "r²SCAN can choose the wrong magnetic order, or give one to a crystal that really has none."], "caution": "The crystal's structure or ground state is in some doubt; see the notes after the results.", "structure": {"cell": {"a": 4.505, "b": 7.191, "c": 6.82, "beta": 94.78}, "sites": [["Gd", "2e", 0.0432, 0.25, 0.1241], ["Te", "2e", 0.7882, 0.25, 0.6399], ["O", "2e", 0.076, 0.25, 0.4631], ["O", "4f", 0.0608, 0.5692, 0.1794], ["F", "2e", 0.5426, 0.25, 0.1358]], "relaxed_in": "r²SCAN", "starting_structure": "a calculated one, made by putting other elements into a structure from the Materials Project or the Crystallography Open Database and relaxing it with the learned potential PET-OMat"}, "values": {"filled_shells": {"Gd 5d": {"electrons_per_atom": 1.1, "centre_eV": -3.3, "lower_mark_eV": -5.0, "upper_mark_eV": -1.3}, "Gd 4f": {"electrons_per_atom": 7.1, "centre_eV": -2.39, "lower_mark_eV": -2.9, "upper_mark_eV": -1.9}, "Te 5s": {"electrons_per_atom": 1.3, "centre_eV": -7.87, "lower_mark_eV": -9.3, "upper_mark_eV": -0.9}, "Te 5p": {"electrons_per_atom": 1.9, "centre_eV": -3.9, "lower_mark_eV": -4.9, "upper_mark_eV": -1.2}, "O 2p": {"electrons_per_atom": 4.9, "centre_eV": -2.27, "lower_mark_eV": -4.9, "upper_mark_eV": -0.8}, "F 2p": {"electrons_per_atom": 5.6, "centre_eV": -3.47, "lower_mark_eV": -4.5, "upper_mark_eV": -2.6}}, "shares_within_0.3_eV_of_the_valence_band_top_percent": {"O 2p": 72, "Te 5s": 12, "Te 5p": 10, "Gd 5d": 1, "Gd 4f": 1, "F 2p": 1, "the rest": 3}, "shares_within_0.3_eV_of_the_conduction_band_bottom_percent": {"Te 5p": 57, "O 2p": 21, "Gd 5d": 3, "Gd 4f": 2, "the rest": 17}, "shares_of_the_highest_filled_state_percent": {"O 2p": 74, "Te 5s": 11, "Te 5p": 10, "Gd 4f": 1, "Gd 5d": 1, "the rest": 3}, "shares_of_the_lowest_empty_state_percent": {"Te 5p": 60, "O 2p": 20, "Gd 5d": 2, "the rest": 17}, "other_spins_edge_below_the_valence_band_top_eV": 0.03, "other_spins_edge_above_the_conduction_band_bottom_eV": 0.02, "top_and_bottom_have_opposite_spins": false}, "ground_state": {"method": "r²SCAN", "program": "our DFT code", "energy_above_hull_meV_per_atom": 37, "magnetic_order": "ferromagnetic", "kind_of_order_is_decided_in_this_method": false}, "notes_on_the_results": {"notes": ["The remaining notes are on the crystal's structure and ground state.", "The magnetic order is undecided, since the lowest states are too close to rank with confidence."]}, "run_times": {"this_property": ["Our DFT code, r²SCAN single point with density of states (12 atoms, 96 k-points, 832-point k-mesh for the density of states, spin-polarised): 88 s on 16 vCPUs (Intel Xeon)."]}}